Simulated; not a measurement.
{"formula": "Mg2CdS3", "space_group": "Fdd2", "property": "core-level binding energy in X-ray photoemission", "of": {"line": "Mg 2p3/2"}, "method": {"name": "HSE06 without the valence electrons' spin–orbit coupling, with a core electron taken out of one atom in a supercell of 72 atoms, and the valence electrons relaxed (ΔSCF)", "program": "dft", "known_error": "In our tests without moments, this calculation in HSE06 missed 25 measured lines of B to Ti by 0.45 eV on average, mostly on the low side."}, "notes": ["The hole leaves the supercell charged. The DFT code adds 0.41 eV for its periodic images, with the electrons' permittivity of 4.2 to 4.3 that it gives in r²SCAN.", "Counted from the valence band's top, an energy tells as much of that top as of the atom's charge, and a spectrum that is counted from the Fermi level would lie higher.", "The sites of Mg are numbered as the structure lists them, and a value without a site is the mean over its atoms.", "The energies are the calculation's own, with no measured line to set their scale. In the supercell, the DFT code's search for a lower state of the electrons was off. Satellites, vibrations and surfaces are left out.", "The remaining notes are on the crystal's structure and ground state.", "The gap in r²SCAN is typically 20 to 30% too narrow, by our tests."], "values": {"binding_energy_from_the_valence_band_top_eV": 48.45, "binding_energy_from_the_valence_band_top_by_site_eV": {"Mg1": 48.4, "Mg2": 48.5, "Mg3": 48.45}, "counted_from": "the valence band's top"}, "structure": {"cell": {"a": 8.102, "b": 24.308, "c": 11.464}, "sites": [["Mg", "8a", 0, 0, 0], ["Mg", "8a", 0, 0, 0.4994], ["Mg", "16b", 0.0008, 0.166, 0.4989], ["Cd", "16b", 0.0007, 0.3319, 0.4992], ["S", "16b", 0.0003, 0.2464, 0.3703], ["S", "16b", 0.0077, 0.0814, 0.8751], ["S", "16b", 0.0073, 0.4171, 0.8775]], "relaxed_in": "r²SCAN", "starting_structure": "a calculated one from the Alexandria database"}, "ground_state": {"method": "r²SCAN", "program": "dft", "energy_above_hull_meV_per_atom": 21, "magnetic_order": "none"}, "notes_on_the_results": {"notes": ["The same calculation in plain r²SCAN gives a mean of 50.21 eV. Part of that difference is the core's own, and alike in all of the element's crystals."]}, "run_times": {"this_property": ["HSE06 single point (24 atoms, 9 k-points): 28 s on 16 vCPUs (AMD EPYC).", "r²SCAN DFPT permittivity and Born charges with their ground state (24 atoms, 25 k-points, further k-points of its own for the field's response): 65 s on 16 vCPUs (AMD EPYC).", "pydefect, image-charge correction: 2 s on 4 vCPUs (AMD EPYC).", "HSE06 ΔSCF core-level binding energy from a ground state and a spin-polarised core-hole run, 3 runs (72 atoms, 3 k-points): 43 to 83 min each on 32 vCPUs (AMD EPYC), summing to 3.0 h.", "r²SCAN single point (24 atoms, 9 k-points): 13 s on 4 vCPUs (AMD EPYC).", "r²SCAN ΔSCF core-level binding energy from a ground state and a spin-polarised core-hole run, 3 runs (72 atoms, 3 k-points): 63 s to 1.7 min each on 16 vCPUs (AMD EPYC), summing to 4.5 min.", "Together these used 97 vCPU-hours."]}}